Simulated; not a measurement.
{"formula": "CsSbPo2", "space_group": "P2_1/c", "property": "point defect", "of": {"defect": "Po vacancy", "site": ["Po", "4e", 0.1449, 0.7564, 0.5354]}, "method": {"name": "HSE06 supercell at one k-point, with the atoms held where r²SCAN+rVV10 left them after a search in PBEsol, and corrected for its size", "program": "VASP 6.6.1, with our DFT code for the band gap and the permittivities, and pydefect 0.10.1 for the correction", "known_error": "Seven anion vacancies' levels were 0.5 eV from measured ones on average."}, "notes": ["Only the nearest neighbours are listed, so longer bonds may be left out.", "The remaining notes are on the crystal's structure and ground state.", "Rough estimates, from structures that learned potentials relaxed, put some other structures of this formula higher, and DFT didn't calculate them.", "Nearly all the compounds of Po from which the hull is built are copies of like elements' compounds, so a missing competing phase is likelier than usual.", "The ground state's band edges weren't searched for again with spin–orbit coupling, so its gap with that may be too wide. The ground state's two gaps alone don't show whether spin–orbit coupling has inverted the bands.", "Without spin–orbit coupling, the gap in r²SCAN+rVV10 of a compound of Pb, Bi or Po can be far wider than the real one, as it is in PbTe and Bi₂Te₃.", "With spin–orbit coupling a gap in r²SCAN+rVV10 is usually too narrow, unless the bands are inverted, so it needn't be nearer the real one than the gap without."], "caution": "Some of these results are doubtful; see the notes after them.", "structure": {"cell": {"a": 7.769, "b": 11.117, "c": 8.245, "beta": 103.47}, "sites": [["Cs", "4e", 0.1905, 0.0479, 0.2784], ["Sb", "4e", 0.4099, 0.6716, 0.3715], ["Po", "4e", 0.1449, 0.7564, 0.5354], ["Po", "4e", 0.3229, 0.0782, 0.7883]], "relaxed_in": "r²SCAN+rVV10", "starting_structure": "a guess, made by putting other elements into another crystal's structure, with its cell estimated from like compounds, by learned potentials and a fit to DFT's volumes"}, "values": {"host_band_gap_eV": 0.75, "stable_charges": null, "transition_levels": [{"charges": "+2/0", "above_valence_band_eV": null, "below_conduction_band_eV": null}]}, "ground_state": {"method": "r²SCAN+rVV10", "program": "our DFT code", "energy_above_hull_meV_per_atom": 20, "magnetic_order": "none"}, "notes_on_the_results": {"notes": ["Charges from +2 to 0 were calculated, in a supercell of 48 atoms whose images lie 11.1 Å apart. There, at one mean-value k-point, away from Γ, VASP relaxed nine defect structures with PBEsol, and then, with r²SCAN+rVV10, the best at each charge that the defect held. A relaxation stops, often at its first step in the second functional, once it is predicted to gain under 4 meV more in the first or 8 meV in the second, and that gain is counted. One that runs out of steps may have up to 50 meV left. The size correction (after Kumagai and Oba) uses a static permittivity of 10 to 34 by axis. Of two sites it is on the one that is lowest at a charge of +2, by 0.09 eV in PBEsol. Its other charges were started only there, and on another site its levels may differ.", "VASP then ran HSE06 on two of the defect's structures and on the perfect cell, with the atoms held. Those are the states that were stable in r²SCAN or might become so, and the hybrid hasn't tested any other charge. The valence-band top is the perfect cell's highest level, moved by r²SCAN's step from its k-point to the true top, and the gap of 0.7 eV is HSE06's by our DFT code. These values leave out spin–orbit coupling, which narrows the ground state's gap by 0.19 eV.", "As the Fermi level rises through the gap, the defect's charge seems to go from +2 to 0. (+2/0) isn't settled: at a charge of +1, the search for a trapped electron found only one that has at most a quarter of its orbital on any one atom, and whose depth this method can't give. Such a carrier can still be a small polaron that one atom shares with its neighbours. By r²SCAN or r²SCAN+rVV10, with the self-interaction taken out, most that we examined had over two thirds of their orbital on seven atoms. Whatever that state's energy, the charges +2 and 0 cross 0.46 eV above the valence-band top and 0.29 eV below the conduction-band bottom. The charge of 0 may not be stable at all, since the state at a charge of +1 may lie lower. No negative state was found to be stable in the gap.", "Counting from the valence-band top, the study from r²SCAN+rVV10's energies, in the same gap, has (+2/0) unsettled at 0.42 eV. Not all of that study's levels are settled.", "At a charge of +2, one Po atom nearby moves 1.2 Å towards the site, and then has 2 Sb at 2.84 to 3.29 Å and 1 Cs at 3.86 Å, while one other Po atom moves 0.8 Å away from the site. At a charge of 0, its 2 nearest Sb (at first 2.87 to 3.15 Å away) move by up to 0.3 Å outwards and 0.2 Å inwards.", "No run was made at a negative charge, since the search stops where PBEsol shows no level of the defect's own for more electrons, so such a state isn't ruled out."]}, "run_times": {"this_property": ["Our DFT code, r²SCAN single point (16 atoms, 12 k-points): 47 s on 4 vCPUs (Intel Xeon).", "Our DFT code, r²SCAN single point (16 atoms, 60 k-points): 35 s on 16 vCPUs (Intel Xeon).", "Our DFT code, r²SCAN single point with band energies, 3 runs (16 atoms, 45 k-points): from 19 s (bands at 4 k-points) to 62 s (bands at 100 k-points) on 16 vCPUs (Intel Xeon), summing to 2.1 min.", "Our DFT code, HSE06 single point with band energies (16 atoms, 20 k-points, bands at 5 k-points): 4.0 min on 32 vCPUs (AMD EPYC).", "Our DFT code, r²SCAN DFPT Γ-point phonons, permittivity and Born charges with their ground state (16 atoms, 60 k-points): 2.4 h on 16 vCPUs (Intel Xeon).", "pydefect, finite-size charge corrections, 14 runs: 2 to 7 s each on 4 vCPUs, summing to 39 s.", "Its runs, timed or not, include those on the perfect crystal, and the semilocal search for the defect's structures."]}}